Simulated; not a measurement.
{"material": "amorphous SiO₂/largely crystalline HfO₂ with an oxide layer of 50% Ga and 50% Zr", "family": "dipole layers between amorphous silica and largely crystalline hafnia", "design": {"dopant": "Zr", "codopant": "Ga", "share": 50}, "added_cations_1e14_per_cm2": {"Ga": 3.63, "Zr": 3.63}, "method": "Learned potentials made this structure. NEP89 quenched the two films, and PET-MAD relaxed them, and then, with every mass set to 25 u, melted the middle of the stack at 5000 K, held it at 3200 K for 4.5 ps, cooled it to 1400 K in 9 ps and then to 100 K, and relaxed it. r²SCAN at 500 eV (PAW, Γ point, dipole correction) then relaxed it for up to 12 steps, towards 0.12 eV/Å. Atoms tagged 0 stayed where the potentials put them, and those tagged 2 moved as one body. The undoped stacks' and crystalline oxides' values were calculated beforehand in the DFT code, with the same PAW files. A threshold shift is the vacuum step of a blank, which is the same stack with a layer of HfO₂, less this stack's.", "check_against_measurements": "This method missed its check: for six elements, differences between mean shifts were 0.32 V off, where 0.25 was allowed and predicting no change gives 0.44. That supports a large change's direction, and not its size. The other quantities are unchecked. No measured shift was compared for Ga. No measured shift was compared for Zr.", "limits": "There is no silicon channel, gate metal or fixed charge, and the layer was put at the interface by hand. The potentials have no explicit long-range electrostatics. PET-MAD's energies favour large dipoles more than r²SCAN's do, so it probably exaggerates differences between layers. The slab's free faces can set its gap. The melt's height is fixed by an assumed volume for each oxide, which the added thickness mostly repeats.", "note": "This is one small glass. Its step scatters from glass to glass by 0.6 to 1.2 V, depending on the layer, so only the mean of many is a prediction. A state's shares are as the DFT code divides it among the atoms, and another division would give other shares.", "zero_of_the_shifts": "The blank only adds HfO₂ to HfO₂, which should shift nothing, yet its vacuum step lies 0.26 ± 0.05 V from that of the stack with no layer, for an unknown cause. So the zero of these shifts is unsure by about that much, and those from the blank were mostly more negative than the measured ones.", "threshold_shift_of_all_cells_V": {"mean": 0.006, "standard_error": 0.062, "cells": 125, "mean_from_the_stack_with_no_layer": 0.278}, "r2SCAN": {"vacuum_step_hafnia_less_silica_eV": -2.011, "slab_gap_eV": 3.896, "highest_filled_state_shares": {"O": 0.95, "Si": 0.02, "Hf": 0.01, "Ga": 0.0, "Zr": 0.02}, "lowest_empty_state_shares": {"O": 0.42, "Si": 0.0, "Hf": 0.57, "Ga": 0.0, "Zr": 0.01}, "threshold_shift_V": 1.004, "largest_force_left_eV_per_angstrom": 0.101, "dopants": {"Ga": {"effective_coordination_number": 4.82, "oxygen_bond_angstrom": 1.936, "share_of_its_oxygens_on_Si": 0.2, "share_of_its_oxygens_on_Hf": 0.73}, "Zr": {"effective_coordination_number": 5.01, "oxygen_bond_angstrom": 2.051, "share_of_its_oxygens_on_Si": 0.38, "share_of_its_oxygens_on_Hf": 0.57}}, "Si_O_Si_bridges": 43, "oxygens_on_one_Si": 10, "O_O_bonds": 0}, "structure_from_the_learned_potentials": {"cell_angstrom": [10.5, 10.5, 29.0], "elements": "O Si O Si O O O O O O Si O Si O O O O Si O Si O O O Si O O Si O O O O Si Si Si O O Si O Si O O O O O O O Si Si Si O Si O Si Si O Si O O O O Si O Si Si O O O O O O Si O O Hf O O Hf Hf Hf Hf O Hf O O Hf O Hf Hf Hf Hf O Hf O O O Hf O O Hf Hf O O O O O O O O O O O Hf Hf O O O O O Hf O Hf Hf O Hf Hf O O O Hf O O O O O O O Hf O O O O O O O O O O O O Ga O Zr O Ga O O Zr O Zr Zr O O O O Ga Ga", "tags": "0111001110100100101001000110011000001110001100011101000001111011111110112112122221121222211112211221122221221212112122212112111222211211111212111111111111111111111111", "positions_angstrom": [[3.092, 1.121, 7.692], [1.644, 10.02, 11.218], [5.285, 5.988, 9.937], [6.527, 9.064, 11.11], [2.183, 6.984, 5.901], [3.866, 6.94, 7.942], [2.007, 2.178, 9.72], [9.699, 8.293, 9.995], [3.029, 3.272, 12.128], [9.058, 6.115, 8.61], [5.82, 1.307, 10.912], [5.565, 9.463, 7.534], [1.804, 0.98, 8.658], [0.307, 6.195, 10.661], [3.583, 2.873, 5.878], [0.832, 9.074, 6.54], [0.884, 3.821, 11.081], [8.568, 6.41, 7.1], [1.846, 10.111, 9.587], [7.041, 9.083, 8.095], [3.903, 4.361, 8.175], [7.176, 6.659, 17.41], [1.005, 6.893, 8.213], [4.42, 4.039, 6.661], [9.868, 6.897, 6.21], [5.63, 7.917, 11.765], [8.004, 2.676, 9.75], [9.535, 0.22, 5.531], [8.294, 2.97, 8.161], [2.506, 0.753, 11.832], [6.957, 1.442, 9.766], [8.001, 0.454, 6.064], [0.483, 0.132, 6.266], [3.167, 1.306, 6.087], [6.786, 10.088, 5.326], [8.024, 4.979, 6.477], [1.543, 5.278, 11.108], [7.296, 6.051, 11.783], [7.672, 4.539, 12.183], [7.524, 7.674, 7.342], [7.779, 2.079, 5.886], [0.487, 0.898, 7.713], [6.978, 8.695, 9.618], [7.085, 4.224, 13.725], [7.997, 10.326, 7.593], [5.934, 3.531, 6.868], [3.774, 6.914, 6.297], [10.131, 3.101, 11.73], [2.973, 2.098, 11.045], [4.486, 2.051, 10.459], [7.532, 3.424, 6.809], [4.861, 5.519, 12.52], [3.947, 5.738, 9.048], [5.308, 9.598, 5.937], [4.627, 8.132, 5.586], [0.841, 7.464, 6.689], [4.285, 0.281, 5.519], [9.384, 2.321, 10.521], [7.964, 9.363, 11.829], [0.248, 0.452, 14.979], [10.09, 1.829, 14.506], [4.343, 5.45, 5.833], [10.279, 6.908, 9.345], [5.711, 6.346, 11.468], [9.245, 4.298, 12.372], [9.936, 7.972, 12.753], [2.741, 5.566, 10.092], [2.056, 8.657, 11.976], [5.471, 10.255, 11.068], [1.712, 0.873, 5.455], [9.51, 8.95, 11.494], [7.281, 3.757, 10.774], [3.721, 3.203, 21.667], [7.081, 5.325, 15.668], [8.817, 4.539, 16.242], [8.921, 8.45, 23.622], [0.028, 9.762, 16.508], [10.218, 3.198, 23.25], [2.307, 8.451, 22.149], [4.97, 3.199, 23.251], [6.442, 10.199, 21.859], [3.256, 8.276, 16.17], [0.272, 10.133, 18.967], [8.97, 6.698, 21.664], [8.132, 6.777, 19.206], [8.921, 1.452, 23.621], [10.218, 6.698, 23.249], [10.219, 10.198, 23.25], [7.555, 1.449, 22.146], [0.315, 4.519, 19.123], [9.393, 3.212, 18.635], [5.472, 1.409, 17.447], [7.792, 1.382, 20.036], [8.97, 10.198, 21.664], [3.672, 8.452, 23.625], [3.449, 4.716, 16.838], [2.438, 8.398, 19.995], [3.672, 4.956, 23.626], [2.306, 4.952, 22.15], [3.809, 3.124, 19.562], [10.474, 6.236, 14.654], [0.862, 4.949, 23.672], [3.672, 1.452, 23.624], [8.922, 4.95, 23.622], [1.193, 6.701, 21.861], [7.049, 2.761, 17.396], [8.972, 3.199, 21.663], [6.115, 8.448, 23.67], [5.201, 8.655, 16.308], [6.443, 3.198, 21.861], [3.793, 2.75, 17.482], [4.969, 10.198, 23.251], [5.645, 9.701, 19.773], [7.497, 4.93, 19.91], [6.114, 1.449, 23.672], [9.969, 6.224, 19.032], [1.192, 3.199, 21.862], [1.193, 10.201, 21.862], [7.556, 4.949, 22.146], [8.477, 1.949, 14.831], [2.305, 1.45, 22.15], [3.556, 6.693, 19.495], [2.142, 9.768, 17.224], [7.555, 8.45, 22.147], [7.185, 8.542, 16.559], [8.877, 8.994, 15.428], [3.064, 6.772, 17.482], [3.721, 10.2, 21.666], [4.969, 6.698, 23.25], [6.442, 6.698, 21.859], [3.721, 6.702, 21.666], [5.578, 2.37, 19.447], [2.396, 1.625, 19.973], [0.864, 8.449, 23.674], [4.671, 2.994, 14.41], [9.214, 0.774, 17.306], [2.228, 10.223, 19.169], [6.723, 10.199, 18.128], [0.14, 2.903, 15.618], [0.864, 1.448, 23.674], [5.116, 7.888, 19.461], [6.114, 4.948, 23.672], [4.371, 4.952, 18.822], [7.557, 8.628, 20.07], [0.03, 10.203, 11.509], [5.901, 0.842, 15.645], [6.421, 1.7, 12.359], [5.109, 5.138, 15.908], [7.408, 7.059, 14.825], [9.15, 7.506, 14.352], [1.959, 5.679, 12.617], [1.581, 7.492, 13.547], [2.307, 4.663, 15.18], [0.341, 4.753, 15.699], [1.22, 4.635, 17.432], [3.322, 7.284, 14.478], [8.816, 10.327, 19.15], [2.185, 4.88, 20.036], [6.428, 2.153, 14.224], [3.61, 4.449, 13.575], [1.211, 8.478, 15.335], [10.494, 2.151, 12.978], [4.261, 0.112, 18.679], [8.845, 8.598, 17.924], [8.921, 2.624, 16.805], [7.492, 3.125, 19.28]]}, "structure_after_r2SCAN": {"cell_angstrom": [10.5, 10.5, 29.0], "elements": "O Si O Si O O O O O O Si O Si O O O O Si O Si O O O Si O O Si O O O O Si Si Si O O Si O Si O O O O O O O Si Si Si O Si O Si Si O Si O O O O Si O Si Si O O O O O O Si O O Hf O O Hf Hf Hf Hf O Hf O O Hf O Hf Hf Hf Hf O Hf O O O Hf O O Hf Hf O O O O O O O O O O O Hf Hf O O O O O Hf O Hf Hf O Hf Hf O O O Hf O O O O O O O Hf O O O O O O O O O O O O Ga O Zr O Ga O O Zr O Zr Zr O O O O Ga Ga", "tags": "0111001110100100101001000110011000001110001100011101000001111011111110112112122221121222211112211221122221221212112122212112111222211211111212111111111111111111111111", "positions_angstrom": [[3.092, 1.121, 7.692], [1.662, 10.008, 11.176], [5.295, 6.005, 9.916], [6.526, 9.079, 11.096], [2.183, 6.984, 5.901], [3.866, 6.94, 7.942], [1.984, 2.159, 9.736], [9.684, 8.344, 9.933], [2.975, 3.252, 12.108], [9.058, 6.115, 8.61], [5.807, 1.3, 10.867], [5.565, 9.463, 7.534], [1.804, 0.98, 8.658], [0.311, 6.285, 10.672], [3.583, 2.873, 5.878], [0.832, 9.074, 6.54], [0.851, 3.883, 10.947], [8.568, 6.41, 7.1], [1.87, 10.098, 9.553], [7.041, 9.083, 8.095], [3.903, 4.361, 8.175], [7.169, 6.755, 17.289], [1.005, 6.893, 8.213], [4.42, 4.039, 6.661], [9.868, 6.897, 6.21], [5.663, 7.926, 11.787], [7.996, 2.66, 9.732], [9.535, 0.22, 5.531], [8.294, 2.97, 8.161], [2.556, 0.708, 11.811], [6.947, 1.432, 9.729], [8.001, 0.454, 6.064], [0.483, 0.132, 6.266], [3.167, 1.306, 6.087], [6.786, 10.088, 5.326], [8.024, 4.979, 6.477], [1.527, 5.322, 11.069], [7.326, 6.066, 11.722], [7.689, 4.554, 12.129], [7.524, 7.674, 7.342], [7.779, 2.079, 5.886], [0.487, 0.898, 7.713], [6.958, 8.676, 9.612], [7.093, 4.267, 13.665], [7.997, 10.326, 7.593], [5.934, 3.531, 6.868], [3.774, 6.914, 6.297], [10.153, 3.125, 11.656], [2.976, 2.073, 11.034], [4.482, 2.066, 10.433], [7.532, 3.424, 6.809], [4.89, 5.507, 12.474], [3.947, 5.738, 9.048], [5.308, 9.598, 5.937], [4.627, 8.132, 5.586], [0.841, 7.464, 6.689], [4.285, 0.281, 5.519], [9.372, 2.3, 10.504], [7.971, 9.432, 11.776], [0.298, 0.509, 14.895], [10.153, 1.884, 14.41], [4.343, 5.45, 5.833], [10.27, 6.938, 9.329], [5.735, 6.362, 11.439], [9.257, 4.299, 12.325], [9.936, 8.03, 12.682], [2.744, 5.598, 10.084], [2.042, 8.627, 11.903], [5.45, 10.254, 11.044], [1.712, 0.873, 5.455], [9.514, 9.009, 11.428], [7.281, 3.757, 10.74], [3.724, 3.341, 21.516], [7.076, 5.414, 15.571], [8.825, 4.612, 16.101], [8.925, 8.588, 23.47], [0.036, 9.826, 16.411], [10.221, 3.336, 23.099], [2.31, 8.589, 21.998], [4.973, 3.337, 23.1], [6.445, 10.337, 21.708], [3.254, 8.398, 16.034], [0.269, 10.216, 18.774], [8.974, 6.836, 21.513], [8.155, 6.908, 19.061], [8.924, 1.59, 23.47], [10.221, 6.836, 23.098], [10.223, 10.336, 23.099], [7.558, 1.587, 21.995], [0.311, 4.597, 19.007], [9.371, 3.318, 18.487], [5.458, 1.516, 17.298], [7.802, 1.516, 19.887], [8.973, 10.336, 21.513], [3.676, 8.59, 23.474], [3.454, 4.846, 16.729], [2.426, 8.539, 19.846], [3.675, 5.094, 23.475], [2.309, 5.09, 21.999], [3.818, 3.253, 19.416], [10.457, 6.294, 14.554], [0.866, 5.087, 23.521], [3.675, 1.59, 23.473], [8.925, 5.088, 23.471], [1.196, 6.839, 21.71], [7.028, 2.886, 17.209], [8.975, 3.337, 21.512], [6.118, 8.586, 23.519], [5.198, 8.741, 16.205], [6.447, 3.336, 21.71], [3.793, 2.874, 17.361], [4.973, 10.336, 23.1], [5.648, 9.822, 19.629], [7.5, 5.054, 19.759], [6.117, 1.587, 23.521], [9.976, 6.302, 18.9], [1.196, 3.337, 21.711], [1.196, 10.339, 21.71], [7.56, 5.087, 21.995], [8.535, 2.004, 14.694], [2.308, 1.588, 21.999], [3.538, 6.832, 19.348], [2.179, 9.927, 17.073], [7.558, 8.588, 21.996], [7.175, 8.651, 16.431], [8.874, 9.089, 15.31], [3.061, 6.892, 17.351], [3.724, 10.338, 21.515], [4.972, 6.836, 23.099], [6.445, 6.836, 21.708], [3.725, 6.84, 21.515], [5.591, 2.509, 19.296], [2.379, 1.758, 19.829], [0.867, 8.587, 23.523], [4.698, 3.001, 14.363], [9.189, 0.867, 17.176], [2.222, 10.363, 19.012], [6.727, 10.314, 18.0], [0.176, 2.96, 15.534], [0.867, 1.586, 23.523], [5.1, 8.022, 19.315], [6.117, 5.086, 23.521], [4.37, 5.084, 18.715], [7.553, 8.756, 19.933], [0.053, 10.245, 11.458], [5.966, 0.851, 15.55], [6.43, 1.71, 12.299], [5.095, 5.213, 15.767], [7.396, 7.136, 14.716], [9.142, 7.578, 14.266], [1.959, 5.67, 12.585], [1.557, 7.492, 13.483], [2.311, 4.738, 15.086], [0.336, 4.815, 15.591], [1.206, 4.728, 17.326], [3.322, 7.374, 14.376], [8.809, 10.446, 19.011], [2.179, 5.02, 19.897], [6.466, 2.19, 14.15], [3.623, 4.442, 13.511], [1.185, 8.502, 15.277], [10.603, 2.202, 12.895], [4.265, 0.255, 18.557], [8.836, 8.68, 17.807], [8.926, 2.71, 16.662], [7.477, 3.251, 19.112]]}, "run_times": ["melt and quench of 2 cells with the learned potential PET-MAD, 64 runs (166 atoms): 2,154 to 4,766 s each on 4 vCPUs (AMD EPYC, Intel Xeon).", "r²SCAN relaxation, 128 runs (166 atoms): 99 to 749 s each on 16 vCPUs (AMD EPYC, Intel Xeon).", "HSE06 single point, 4 runs (166 atoms): 464 to 892 s each on 16 vCPUs (AMD EPYC, Intel Xeon)."]}